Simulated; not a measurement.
{"formula": "CuNpCl5", "space_group": "C2/c", "property": "effective masses", "method": {"name": "r²SCAN+rVV10 without spin–orbit coupling or phonons, as the bare bands' conductivity masses, averaged over each edge's carriers at 300 K", "program": "The DFT code and BoltzTraP2 26.3.1"}, "notes": ["A carrier's mass is the harmonic mean over directions.", "The distance to the next band is the least at one k-point, among the states within 0.1 eV of the edge.", "A density-of-states mass is that of one band with both spins which would hold as many carriers.", "The moments are held in their order, which a real crystal may have lost at 300 K. Another order, even of nearly the same energy, can halve or double a heavy mass.", "In reality an actinide's 5f bands are much changed by spin–orbit coupling and by correlation, which are left out, so the figures for any edge that is made of them are only a rough guide.", "Coordinates of k are in the reciprocal axes of the conventional cell.", "The remaining notes are on the crystal's structure and ground state.", "r²SCAN binds monovalent Cu in halides too weakly against divalent Cu and the metal, by 0.3 to 0.5 eV for each Cu atom in our tests against measurement. So it makes the real CuCl, CuBr and CuI unstable, and halides with less Cu too stable.", "A partly filled 5f shell has several states in r²SCAN, and a calculation can end in one that is up to 0.1 eV per atom above the lowest, with another gap and another ranking of the magnetic orders.", "The ground state's moments on neptunium are the spins alone, without the orbital moments that spin–orbit coupling brings. The real moments on neptunium, and their order, may be quite different, or they may vanish.", "r²SCAN puts the filled 5f levels of neptunium too high and the empty ones too low, so the real gap may be much wider than r²SCAN's, as it was by 1.5 to 2 eV in our tests of three dioxides.", "r²SCAN+rVV10 can choose the wrong magnetic order, or give one to a crystal that really has none."], "caution": "Some of these results are doubtful; see the notes after them.", "values": {"electron_mass_mₑ": 7.8, "electron_masses_by_direction_mₑ": {"at 7° from [101]": 3.9, "at 7° from [10−1]": 15, "along b": 18}, "electron_density_of_states_mass_mₑ": 6.5, "effective_density_of_conduction_states_at_300_K_per_cm3": 4.1e+20, "conduction_bottom_at": "zone-boundary point k = (0.5, 0.5, −0.5)", "distance_to_the_next_conduction_band_of_its_spin_eV": 0.0, "distance_to_the_conduction_bottom_of_the_other_spin_eV": 0.81, "hole_mass_mₑ": 7.4, "hole_masses_by_direction_mₑ": {"at 19° from a": 5.1, "along b": 7.2, "at 19° from the normal to the ab plane": 14}, "hole_density_of_states_mass_mₑ": 5.6, "effective_density_of_valence_states_at_300_K_per_cm3": 3.3e+20, "valence_top_at": "zone-boundary point k = (1, 0, 0)", "distance_to_the_next_valence_band_of_its_spin_eV": 0.0, "distance_to_the_valence_top_of_the_other_spin_eV": 0.2}, "structure": {"cell": {"a": 10.127, "b": 8.825, "c": 9.979, "beta": 118.06}, "sites": [["Cu", "4e", 0, 0.1464, 0.25], ["Np", "4c", 0.25, 0.25, 0], ["Cl", "4e", 0, 0.6656, 0.25], ["Cl", "8f", 0.1204, 0.3094, 0.1639], ["Cl", "8f", 0.1657, 0.0319, 0.4672]], "relaxed_in": "r²SCAN+rVV10", "starting_structure": "a calculated one from the Alexandria database"}, "ground_state": {"method": "r²SCAN+rVV10", "program": "dft", "energy_above_hull_meV_per_atom": 72, "magnetic_order": "ferromagnetic"}, "notes_on_the_results": {"notes": ["The conduction band comes within 0.02 eV of its bottom at the zone-boundary point k = (1, 0, 0) too.", "The gap of these bands, 0.64 eV, is well under HSE06's, 1.83, so their edges may be other states than the real ones, or have other shapes."], "on_the_method": {"known_error": "We have no test on magnets or on bands as narrow as its electrons' and holes', whose masses depend strongly on the functional, and whose real carriers often hop as small polarons."}}, "run_times": {"this_property": ["r²SCAN+rVV10 single point with band energies, 7 runs (14 atoms, 128 k-points, spin-polarised): from 1.9 min (bands at 320 k-points) to 7.0 min (bands at 285 k-points) on 16 vCPUs, summing to 25 min.", "BoltzTraP2, band interpolation and Boltzmann transport (14 atoms, 21 bands, 546 irreducible k-points): 24 s on 4 vCPUs (Intel Xeon).", "Together these used 6.7 vCPU-hours."]}}